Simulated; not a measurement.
{"formula": "La8Si5Sb", "space_group": "I-4", "property": "Mössbauer parameters", "of": {"nucleus": "121Sb"}, "method": {"name": "r²SCAN", "program": "dft", "known_error": "In our tests its isomer shifts missed 16 measured ones by 0.5 mm/s on average, and its quadrupole couplings missed 83 measured ones of various elements, three of them Sb's, by 10% in the median."}, "notes": ["The parameters are for atoms at rest. Velocities are for the γ ray of 37.13 keV. The coupling is eQVzz, for the ground level's tabulated quadrupole moment Q of −543 mb (Stone, IAEA, INDC(NDS)-0833, 2021).", "The isomer shift is against InSb, from the density at the nucleus by a straight line that is fitted to the measured shifts of 16 sites. In our tests that line put InSb itself at +0.47 mm/s, and not at zero. How well it ranks similar crystals hasn't been tested.", "Spin–orbit coupling is left out, which can move the gradients at and beside Sb. In our tests it moved some heavy elements' by next to nothing, and Bi's in Bi₂Se₃ by over half."], "values": {"sites": {"Sb": {"isomer_shift_mm_per_s": 1.13, "quadrupole_coupling_mm_per_s": -2.7, "Vzz_1e21_V_per_m2": 6.17, "asymmetry": 0, "Vzz_axis": "along c"}}}, "structure": {"cell": {"a": 9.427, "c": 9.383}, "sites": [["La", "8g", 0.0657, 0.3134, 0.9373], ["La", "8g", 0.0695, 0.1723, 0.3115], ["Si", "2a", 0, 0, 0], ["Si", "8g", 0.1263, 0.2492, 0.6242], ["Sb", "2c", 0, 0.5, 0.25]], "relaxed_in": "r²SCAN", "starting_structure": "a guess, made by putting other elements into another crystal's structure, and relaxing or resizing it with learned potentials"}, "ground_state": {"method": "r²SCAN", "program": "dft", "energy_above_hull_meV_per_atom": 4, "magnetic_order": "none"}, "notes_on_the_results": {"notes": ["By Löwdin's projections, Sb's valence shell holds 1.51 s and 3.82 p electrons, of which the p orbital along the axis of Vzz holds 1.27 electrons, and the two across it 1.27 each on average. These counts move charge from anions to cations, so they compare only between sites with like neighbours, and to about 0.03 electron. In our tests an imbalance of under 0.2 electron followed the gradient poorly. In a few test crystals an s electron was worth about −19 mm/s of shift, and a p electron +1."]}, "run_times": {"this_property": ["r²SCAN single point with electric field gradients, 2 runs (14 atoms): 22 s (6×6×6 k-mesh) and 38 s (500 k-points) on 16 vCPUs (AMD EPYC).", "r²SCAN single point (14 atoms, 6×6×6 k-mesh): 23 s on 16 vCPUs (AMD EPYC).", "Together these used 22 vCPU-minutes."]}}